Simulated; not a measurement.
{"formula": "Mg2ZrCu9", "space_group": "R-3m", "property": "orbital make-up of the electronic states", "method": {"name": "r²SCAN, with Löwdin's projections of the states", "program": "our DFT code", "known_error": "In our tests on 61 crystals, our DFT code and VASP agreed within 0.05 eV on a centre and 1 point on a share nine times in ten, but another choice of orbitals often changes a share by 10 to 60% of itself, and typically moves a centre by 0.1 eV, or by 0.3 for an early metal's d and 0.7 for a metal's p."}, "notes": ["Our DFT code projects the states on free atoms' orbitals, made orthogonal by Löwdin's method, and our own script averages over energy, so counts and shares are approximate.", "A shell's centre is the mean energy of the middle 80% of its filled states, over all its element's atoms, and its marks are the means around their 10% and 90% points. Its count includes its share of the bonds, so a formally empty shell has one too.", "Energies are from the Fermi level, and states are counted down to −12 eV, or −17 for Zr 4d. A shell may have gaps between its marks, so its centre is a mean and needn't be a level. Weight in a distant band can pull a mark far out, and the centre too.", "Densities of states are of both spins, and are converged to about 5%, except beside narrow peaks and in dips. Those at the Fermi level are averaged over about 0.1 eV, so beside a steep edge they take in its tail."], "caution": "Some of these results are doubtful; see the notes after them.", "structure": {"cell": {"a": 4.882, "c": 23.973}, "sites": [["Mg", "6c", 0, 0, 0.1431], ["Zr", "3a", 0, 0, 0], ["Cu", "3b", 0, 0, 0.5], ["Cu", "6c", 0, 0, 0.3332], ["Cu", "18h", 0.1656, 0.8344, 0.2496]], "relaxed_in": "r²SCAN", "starting_structure": "a calculated one from the Alexandria database"}, "values": {"filled_shells": {"Zr 4d": {"electrons_per_atom": 3.2, "centre_eV": -2.34, "lower_mark_eV": -5.3, "upper_mark_eV": -0.2}, "Cu 3d": {"electrons_per_atom": 9.8, "centre_eV": -3.25, "lower_mark_eV": -4.6, "upper_mark_eV": -2.0}}, "states_at_the_fermi_level_per_eV_per_atom": 0.53, "mean_states_per_eV_per_atom_in_ranges_from_the_fermi_level": {"−1.5 to 0 eV": 0.42, "−0.3 to 0 eV": 0.5, "0 to 0.3 eV": 0.55, "0 to 1.5 eV": 0.45}, "shares_at_the_fermi_level_percent": {"Zr 4d": 30, "Cu 3d": 19, "the rest": 51}, "states_at_the_fermi_level_per_eV_per_atom_of_its_element": {"Zr 4d": 1.89, "Cu 3d": 0.14}}, "ground_state": {"method": "r²SCAN", "program": "our DFT code", "energy_above_hull_meV_per_atom": 27, "magnetic_order": "none"}, "notes_on_the_results": {"notes": ["Within 1.5 eV of the Fermi level the density of states, per eV and atom and averaged over about 0.1 eV, is highest (0.65) at +1.35 eV. Within 1.5 eV of the Fermi level it is lowest (0.32) at +0.85 eV.", "The rest of the states lies in shells that aren't named, such as most elements' outer s, or in no orbital, as between the atoms. At the Fermi level it is so large that the named shells are a poor description. Most metals' empty p shells aren't projected on, so their neighbours' counts and shares take in part of that weight."]}, "run_times": {"this_property": ["Our DFT code, r²SCAN single point with density of states (12 atoms, 9×9×9 k-mesh, 16×16×16 k-mesh for the density of states): 33 s on 16 vCPUs (AMD EPYC)."]}}